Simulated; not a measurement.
{"formula": "HfMo7", "space_group": "Im-3m", "property": "relaxed structure and formation energy", "method": {"name": "r²SCAN", "program": "dft", "known_error": "On alloys and other crystals with few anions or none in our tests, it missed measured formation enthalpies by 0.05 eV per atom and volumes by 1.5% on average. Its competing phases and elements may have used any of our builds. Put on one zero, their energies agreed within 0.13 meV per atom in nine of ten, but about one magnetic run in fifty ended in another state."}, "notes": ["A learned potential took the relaxation's first steps, and DFT finished it. No distortion of lower symmetry was looked for, except any that an order of spins or orbitals brings, so the crystal may be unstable against one.", "The values with spin–orbit coupling rest on a further run, with no atom moved. All the others leave it out.", "The hull is built from a list of measured and predicted phases of these elements, in the same method. Most of those were relaxed by a learned potential and then loosely by DFT, which in a few left the potential's cell as it was.", "In our tests the cohesive energies of 22 transition metals missed by 0.4 eV per atom on average, and a compound carries its elements' errors in proportion.", "The states at the Fermi level are averaged over about 0.1 eV.", "A label such as Mo1 counts that element's sites, in the structure's order.", "The formation energy is relative to hcp Hf and bcc Mo.", "Our list of phases has no other structure of this formula, so none was compared."], "structure": {"cell": {"a": 6.366}, "sites": [["Hf", "2a", 0, 0, 0], ["Mo", "6b", 0, 0.5, 0.5], ["Mo", "8c", 0.25, 0.25, 0.25]], "relaxed_in": "r²SCAN", "before_relaxation": {"source": "a calculated one, made by putting other elements into a structure from the Materials Project or the Crystallography Open Database and relaxing it with the learned potential PET-OMat", "space_group": "Im-3m", "cell": {"a": 6.386}, "sites": [["Hf", "2a", 0, 0, 0], ["Mo", "6b", 0, 0.5, 0.5], ["Mo", "8c", 0.25, 0.25, 0.25]]}}, "values": {"formation_energy_eV_per_atom": -0.026, "energy_above_hull_meV_per_atom": 37, "cohesive_energy_eV_per_atom": 5.75, "band_gap_eV": 0.0, "states_at_fermi_level_per_eV_per_atom": 0.47, "unenhanced_sommerfeld_coefficient_mJ_per_K2_per_mol_of_atoms": 1.12, "density_g_per_cm3": 10.95, "volume_Å3_per_atom": 16.12, "magnetic_order": "none", "formation_energy_with_spin_orbit_eV_per_atom": -0.029, "band_gap_with_spin_orbit_eV": 0.0, "states_at_fermi_level_with_spin_orbit_per_eV_per_atom": 0.48, "dimensions_of_bonding": 3, "is_polar": false, "nearest_neighbours_Å": {"Hf–Mo": 2.76, "Mo–Mo": 2.76}, "neighbours": {"Hf": "14 Mo (8 at 2.76 and 6 at 3.18 Å)", "Mo1": "12 Mo (8 at 2.76 and 4 at 3.18 Å) and 2 Hf at 3.18 Å", "Mo2": "2 Hf at 2.76 Å and 12 Mo (6 at 2.76 and 6 at 3.18 Å)"}, "lowest_mixture_of_other_formulas": [{"formula": "Mo", "share_of_atoms": 0.625}, {"formula": "HfMo2", "space_group": "Fd-3m", "share_of_atoms": 0.375, "formation_energy_eV_per_atom": -0.166, "structure_is_from": "the Materials Project"}], "energy_above_that_mixture_meV_per_atom": 37}, "notes_on_the_results": {"notes": ["No lower state came from starting with parallel spins."]}, "run_times": {"relaxation_and_ground_state": ["The learned potential PET-MAD, first guess at the structure, which DFT may not use (8 atoms): 19 s on 4 vCPUs (AMD EPYC).", "r²SCAN single point, 5 runs (8 atoms): from 6 s (4×4×4 k-mesh, spin-polarised) to 11 s (7×7×7 k-mesh, spin-polarised, light settings) on 4 vCPUs, summing to 44 s.", "r²SCAN relaxation (8 atoms, 7×7×7 k-mesh, 4 steps): 8 s on 4 vCPUs (Intel Xeon 6975P-C).", "r²SCAN single point with band energies (8 atoms, 7×7×7 k-mesh, bands at 72 k-points): 13 s on 4 vCPUs (AMD EPYC).", "r²SCAN single point with density of states (8 atoms, 6×6×6 k-mesh, 12×12×12 k-mesh for the density of states): 5 s on 4 vCPUs (AMD EPYC 9R45).", "r²SCAN+SOC single point with density of states (8 atoms, 6×6×6 k-mesh, 12×12×12 k-mesh for the density of states): 10 s on 16 vCPUs (AMD EPYC).", "Together these used 8.6 vCPU-minutes."]}}